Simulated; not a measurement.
{"property": "binding of a point defect to a dislocation", "host": "GaAs", "host_structure": "zinc-blende", "dislocation": "Frank partial of vacancy type", "burgers_vector": "1/3⟨111⟩, 3.27 Å long", "line": "⟨110⟩", "fault_plane": "{111}", "core": "Ga core", "form": "a bonding that the learned potential proposed, split or spread over 8 Å", "defect": "Mn in place of Ga", "series": ["Substitutes for Ga, and its vacancy, at the Frank partial of vacancy type (Ga core) in GaAs, by defect", "Mn in place of Ga at the dislocations of GaAs, by dislocation"], "definition": "The defect's energy in the perfect crystal less that at its best place found at the core, each over the same cell without it, so that a positive value means attraction. The defect is defined by the atoms added and removed, and may take any shape. The main value has the Fermi level at the middle of each method's own gap, and on each side the charge that HSE06 makes stable there, among those found. The cores' own bands keep their filling.", "cell": "A periodic cell of 616 atoms, 16.0 Å long along the line, has two straight dislocations of opposite sign, joined by a ribbon of intrinsic stacking fault. Each lies 18 Å from the nearest other, and the cell was strained to cancel its mean stress, except along the line. The two cores are chemically unlike, and can carry opposite charges, which shifts each one's electrostatic potential. One dislocation takes the defect.", "method": "Plane-wave PAW DFT in our DFT code, at 0 K, with no vibrations or spin–orbit coupling. Every run has a cutoff of 330 eV (the middle of its fade, and below the program's default for many elements), with our DFT code's larger frozen core for As, and Gaussian smearing of 0.01 eV. r²SCAN relaxed the structures, at its own lattice. The values in HSE06 and a dielectric-dependent r²SCAN hybrid (8.6% exact exchange, which is 1/ε∞ in r²SCAN) are single points on those. Each supercell's energy follows our DFT code's search for lower electronic states, magnetic ones included. The reference is a perfect supercell of 576 atoms with the same length along the line. Forces are under 0.02 eV/Å, at the k-point (¼, ¼, ¼). Charged cells have Kumagai and Oba's correction, with r²SCAN's static permittivity (a mean of 13.7), and the two cells are aligned by the potential at the atoms farthest from the cores. A charge counts only where our own test finds its carriers bound to the defect, and not spread through the cell or along a core. A carrier that only a hybrid's own relaxation would trap is missed.", "search": "At the core the learned potential PET-OMat made 62 relaxations, from unlike sites and from random leaps. At each charge of the main search another learned potential relaxed 42 starts. DFT relaxed 21 structures: the lowest of those and some sites picked for their strain or bonding, and at other charges its own lowest and some with a bond opened. The perfect crystal was searched likewise, with 6 in DFT.", "known_errors": "This kind of calculation missed its small check against measurements. In Si, r²SCAN binds neutral O 44% and neutral B 90% more strongly than measured, and neutral Au 53% more weakly, though measurements average over sites. A weaker check of sites, mostly against images of nitride alloys, passed with 9 of 10: in eight cases in GaN, AlN and diamond (four from one experiment) r²SCAN puts the solute on the observed side of the core, as its size alone would, and in GaN it picks the dislocation that gathers more Al, but not the one that gathers more Mg. Binding energies in other hosts, and the charge levels, are unchecked. In 15 repeats, a cell with 1.8 times the atoms changed r²SCAN's binding by 0.025 eV (3%) on average, and by up to 0.08 eV (20%) for a charged dopant in GaAs. In 5, a longer line changed it by 0.016 eV (1%) on average. In 29 random cases, two searches from different seeds, one twice as wide and neither with exchanges of atoms, gave main values within 0.05 eV in 25. For a vacancy and an interstitial in SiC they differed by 0.6 and 0.7 eV (19 and 66%). In 6 cases the energy at some charge differed by over 0.1 eV, so the other charges and the levels are less sure. On 67 bindings in 14 semiconductors, r²SCAN in VASP differed by 0.024 eV (2%) on average, and at most by 0.18 eV (43%), for Cu in InP. That leaves out five in which VASP ended in another spin state, and those in which it gave no value. In 58 tests of r²SCAN, PBEsol and RPBE on small cells, these settings gave forces within 0.5% of those at 600 eV with the default cores.", "doubts": ["A charged defect's binding here includes the electrostatic potential of a charged line, which depends on the distance to the other core, and in a real crystal on its screening."], "charge": {"at_the_core": -1, "in_the_perfect_crystal": -1}, "binding_energy_eV": {"r²SCAN": 0.54, "HSE06": 0.61, "dielectric-dependent r²SCAN hybrid": 0.59}, "agreement": "All find attraction. They span 0.07 eV, or 12% of their mean size.", "by_charge": {"+2": {"r²SCAN at the core": "3 As + 2 Ga at 2.48–2.80 Å, 4.0 μB, but not stable while the clean core is neutral, so the core itself may hold these carriers", "r²SCAN in the perfect crystal": "leaves holes in a band"}, "+1": {"r²SCAN at the core": "3 As + 2 Ga at 2.46–2.89 Å, 5.0 μB", "r²SCAN in the perfect crystal": "4 As at 2.47–2.48 Å, 3.0 μB", "binding_eV": {"r²SCAN": 0.67, "HSE06": 1.14}}, "0": {"r²SCAN at the core": "3 As + 2 Ga at 2.44–2.82 Å, 4.0 μB", "r²SCAN in the perfect crystal": "4 As at 2.48 Å, 4.0 μB", "binding_eV": {"r²SCAN": 0.69, "HSE06": 0.83}}, "−1": {"r²SCAN at the core": "4 As at 2.54–2.62 Å, 5.0 μB", "r²SCAN in the perfect crystal": "4 As at 2.49 Å, 5.0 μB", "binding_eV": {"r²SCAN": 0.54, "HSE06": 0.61}}, "−2": {"r²SCAN at the core": "leaves electrons in a band", "r²SCAN in the perfect crystal": "leaves electrons in a band"}}, "charge_levels": {"about": "Transitions between the charges that count, in eV above the perfect crystal's valence edge, so with no shallow, hydrogen-like ones. HSE06 has only the charges that r²SCAN makes stable in or near its gap, at the core or in the crystal. The core's are given only within the window in which the clean core stays neutral, as judged by the clean array's bands and by opening a bond to trap two carriers.", "r²SCAN": {"crystal's_gap": 0.96, "in_the_perfect_crystal": {"0/−1": 0.11}, "window": [0.09, 0.85], "at_the_core": {"0/−1": 0.25}, "binding_eV_with_the_Fermi_level_at_the_window's_ends": [0.69, 0.54]}, "HSE06": {"crystal's_gap": 1.36, "in_the_perfect_crystal": {"0/−1": 0.09}, "window": [0.1, 1.22], "at_the_core": {"+1/0": 0.28, "0/−1": 0.3}, "binding_eV_with_the_Fermi_level_at_the_window's_ends": [0.99, 0.61]}}, "by_place": {"about": "r²SCAN's binding at each unlike place that it relaxed, with the charge 0 there and in the perfect crystal. It leaves out 3 where the defect didn't hold that charge or the other dislocation changed, which may be lower.", "columns": ["x from the core's middle (Å)", "y", "the clean site's volume (% over the crystal's)", "nearest atoms", "binding (eV)"], "rows": [[0.4, -0.1, 9.4, "3 As + 2 Ga at 2.44–2.82 Å", 0.69], [-2.2, 0.1, -3.2, "4 As + 1 Ga at 2.44–2.98 Å", 0.61], [-3.3, 3.3, -5.7, "4 As at 2.43–2.46 Å", -0.03]]}, "structures_in_r²SCAN": {"about": "Of the main states. Atoms are given in Å from the guest, with z along the line, and at the core y normal to {111}. The crystal's nearest neighbours are 2.45 Å apart. A Löwdin charge depends on its basis, and suits only a comparison of the two places.", "clean_core": {"period_ang": 8.02, "in_8.02_ang_of_line": {"rings_of_3_4_5_or_7_atoms": {"4": 2, "5": 7, "7": 6}, "atoms_without_their_four_usual_neighbours": {"As bonded to 5 Ga": 2, "Ga bonded to 3 As and 1 Ga": 6}}, "shortest_and_longest_bonds_ang": {"Ga–As": [2.38, 2.72], "Ga–Ga": [2.4, 2.47]}, "least_and_greatest_bond_angle_deg": [75, 157]}, "at_the_core": {"ang_from_the_core's_middle": 5.4, "side": "away from the extra half-plane (stretched)", "clean_site's_Voronoi_volume_percent_over_the_crystal's": 13.6, "clean_site's_neighbours": {"As": 4}, "electron's_potential_energy_at_the_clean_site_over_the_far_atoms'_eV": -0.22, "nearest_atoms": "4 As at 2.54–2.62 Å", "ang_off_its_site": 0.13, "host_atoms_that_moved_over_0.3_bonds": 0, "Lowdin_charge_e": 1.08, "moment_added_to_the_cell_muB": 5.0, "guest's_Hirshfeld_moment_muB": 4.47, "charge_correction_eV": 0.04, "atoms": ["Mn 0.00 0.00 0.00", "As 1.31 -0.90 -1.98", "As 1.31 -0.91 1.98", "As -2.10 -1.51 -0.01", "As 0.09 2.62 -0.01", "Ga 0.14 -0.15 3.98", "Ga 0.14 -0.15 -3.99", "Ga -3.43 -1.10 1.97", "Ga -3.43 -1.10 -1.99", "Ga 1.38 3.39 1.97", "Ga 3.64 -0.04 -2.01", "Ga 1.31 -3.40 -2.01", "Ga 1.38 3.39 -1.99", "Ga 3.64 -0.04 2.03", "Ga 1.31 -3.40 2.02", "Ga -2.06 3.89 -0.02"]}, "in_the_perfect_crystal": {"nearest_atoms": "4 As at 2.49 Å", "ang_off_its_site": 0.01, "host_atoms_that_moved_over_0.3_bonds": 0, "Lowdin_charge_e": 1.06, "moment_added_to_the_cell_muB": 5.0, "guest's_Hirshfeld_moment_muB": 4.35, "charge_correction_eV": 0.05, "atoms": ["Mn 0.00 0.00 0.00", "As 1.18 -0.83 2.03", "As 1.18 -0.83 -2.03", "As 0.01 2.49 0.00", "As -2.35 -0.84 0.00", "Ga 0.03 -0.02 -4.00", "Ga 0.03 -0.02 4.00", "Ga -1.14 3.29 -1.98", "Ga -3.48 -0.02 -1.98", "Ga -1.14 3.29 1.99", "Ga -3.48 -0.02 1.99", "Ga 2.30 3.29 0.00", "Ga -2.34 -3.26 0.00", "Ga 3.46 -0.02 2.03", "Ga 1.18 -3.26 2.03", "Ga 3.47 -0.02 -2.02", "Ga 1.18 -3.26 -2.02"]}}, "run_times": ["r²SCAN relaxation of the host alone in the dipole's cell, with a search for lower electronic states, in our DFT code (616 atoms): 56 s on one H200.", "a search of a defect's sites and shapes, with the learned potential PET-OMat, 2 runs (576 to 616 atoms): 163 to 276 s each on 16 vCPUs (AMD EPYC, Intel Xeon).", "r²SCAN relaxation of the defect in the dipole's cell, with a search for lower electronic states, in our DFT code, 21 runs (616 atoms): 97 to 168 s each on one H100.", "relaxations with a learned potential, and not DFT, 10 runs (576 to 616 atoms): 3 to 17 s each on one shared H100.", "r²SCAN relaxation of the host after the guest has left, in the dipole's cell, with a search for lower electronic states, in our DFT code (616 atoms): 72 s on one H100.", "HSE06 single point of the defect in the dipole's cell, with a search for lower electronic states, in our DFT code, 4 runs (616 atoms): 229 to 258 s each on one H100.", "HSE06 single point of the host alone in the dipole's cell, with a search for lower electronic states, in our DFT code (616 atoms): 108 s on one H200.", "r²SCAN relaxation of carriers that the clean core traps, in the dipole's cell, with a search for lower electronic states, in our DFT code, 2 runs (616 atoms): 59 to 102 s each on one H200.", "HSE06 single point of carriers that the clean core traps, in the dipole's cell, with a search for lower electronic states, in our DFT code (616 atoms): 102 s on one H200.", "dielectric-dependent r²SCAN hybrid single point of the defect in the dipole's cell, with a search for lower electronic states, in our DFT code (616 atoms): 316 s on one H100.", "dielectric-dependent r²SCAN hybrid single point of the host alone in the dipole's cell, with a search for lower electronic states, in our DFT code (616 atoms): 134 s on one H200.", "r²SCAN relaxation of the host alone in the perfect supercell, with a search for lower electronic states, in our DFT code (576 atoms): 41 s on one H100.", "r²SCAN relaxation of the defect in the perfect supercell, with a search for lower electronic states, in our DFT code, 6 runs (576 atoms): 81 to 138 s each on one H100.", "HSE06 single point of the defect in the perfect supercell, with a search for lower electronic states, in our DFT code, 3 runs (576 atoms): 234 to 544 s each on one H100.", "HSE06 single point of the host alone in the perfect supercell, with a search for lower electronic states, in our DFT code (576 atoms): 87 s on one H200.", "dielectric-dependent r²SCAN hybrid single point of the defect in the perfect supercell, with a search for lower electronic states, in our DFT code (576 atoms): 237 s on one H100.", "dielectric-dependent r²SCAN hybrid single point of the host alone in the perfect supercell, with a search for lower electronic states, in our DFT code (576 atoms): 114 s on one H200."]}